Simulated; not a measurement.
{"formula": "CoTiO3", "space_group": "R-3", "property": "the electronic and static permittivities, Born charges and optical vibrations at Γ", "method": {"name": "the dielectric response, starting from the crystal as relaxed in r²SCAN+rVV10", "program": "our DFT code", "run_in": "r²SCAN+rVV10, with HSE06's ε∞", "as_run": ["Our DFT code calculated the vibrations at Γ and the Born charges in r²SCAN+rVV10, from the forces and the Berry phases with atoms moved, for the relaxed crystal, in its magnetic order. Perturbation theory here doesn't take that functional with spin, so the electronic permittivity is HSE06's, on the same structure. In our tests HSE06's electronic permittivity was 5% below the measured one in MnO, and 7 to 25% below PBEsol+U's in four oxides."], "by_quantity": ["birefringence: HSE06, on the structure from r²SCAN+rVV10, of the electrons alone, at long wavelengths; in size", "electronic permittivity: HSE06, on the structure from r²SCAN+rVV10", "refractive index: HSE06, on the structure from r²SCAN+rVV10, of the electrons alone, at long wavelengths"], "in_general": "Perturbation theory gives the electronic permittivity and, except in most magnets, the Born charges. Where it can't take the ground state's functional, another stands in. Harmonic vibrations give the ions' part. Against measurements, r²SCAN's electronic permittivity was typically 5% off (HSE06's 2%), at worst 31% high or 66% low, and the top frequency 3%. Across 120 crystals, r²SCAN's static permittivity was typically 4% off below 20, and 21% above. Our DFT code gives the electrons' response and force constants. A repeat uses VASP. Our own scripts take slopes where runs give only forces or Berry phases, impose symmetry and sum rules, find the modes, and apply Gonze and Lee's formulas."}, "notes": ["Our DFT code calculated the vibrations at Γ and the Born charges in r²SCAN+rVV10, from the forces and the Berry phases with atoms moved, for the relaxed crystal, in its magnetic order. Perturbation theory here doesn't take that functional with spin, so the electronic permittivity is HSE06's, on the same structure. In our tests HSE06's electronic permittivity was 5% below the measured one in MnO, and 7 to 25% below PBEsol+U's in four oxides."], "values": {"electronic_permittivity": "5.27 (in HSE06, on the structure from r²SCAN+rVV10)", "static_permittivity": 20.1, "refractive_index": "2.297 (in HSE06, on the structure from r²SCAN+rVV10)", "birefringence": "0.176 (in HSE06, on the structure from r²SCAN+rVV10)", "lowest_optical_vibration_at_Γ_in_cm⁻¹": "171 (in r²SCAN+rVV10)", "highest_vibration_at_Γ_without_the_longitudinal_shift_in_cm⁻¹": "684 (in r²SCAN+rVV10)", "highest_vibration_at_Γ_with_the_longitudinal_shift_in_cm⁻¹": 781}, "structure": {"cell": {"a": 5.042, "c": 13.772}, "sites": [["Co", "6c", 0, 0, 0.1445], ["Ti", "6c", 0, 0, 0.3553], ["O", "18f", 0.0191, 0.3695, 0.92]], "relaxed_in": "r²SCAN+rVV10", "starting_structure": "a measured one from the Crystallography Open Database"}, "notes_on_the_results": {"notes": ["Electronic permittivity ε∞, with the ions held: 5.54 in the plane of a and b and 4.74 along c, with a mean of 5.27. Well below the gap and above the vibrations, the mean gives a refractive index of 2.297, and the birefringence is 0.176, with the lower index for a field along c.", "Born charges in e, as means over directions: Co +2.33 (principal values +2.18, +2.18 and +2.65), Ti +5.26 (principal values +3.86, +5.97 and +5.97), O −2.53 (principal values −3.66, −2.52 and −1.41).", "Static permittivity, with the ions free and the cell held: 22.2 in the plane of a and b and 15.9 along c, with a mean of 20.1. Of the 14.8 that the ions add to the mean, 5.55 comes from the vibration at 304 cm⁻¹ (kinetic energy 75% O and 16% Co), 2.52 from that at 245 cm⁻¹ (51% Co and 46% O) and 2.18 from that at 518 cm⁻¹ (87% O and 13% Ti). The lowest vibration that adds 0.1 or more is at 233 cm⁻¹ (43% Co, 42% Ti and 15% O), and adds 1.27. The polar vibrations' mean frequency, weighted by what each adds and taken over inverse squares, is 314 cm⁻¹.", "Optical vibrations at Γ, without the longitudinal shift, run from 171 to 684 cm⁻¹, and number 27. The lowest one's kinetic energy is 88% Co and 11% Ti, and the highest one's 99% O. With the field that a long polar wave brings, the highest frequency in any direction is 781 cm⁻¹, and that vibration's kinetic energy is 68% O and 30% Ti.", "For comparison, the crystal was relaxed again and calculated wholly in PBEsol, with a U of 3.32 eV on Co, without dispersion forces. Its volume there is 0.6% larger. That gives a mean electronic permittivity of 6.60 and a static one of 22.8, with the lowest vibration at 166 cm⁻¹."]}, "run_times": {"this_calculation": ["Our DFT code, r²SCAN+rVV10 finite-difference Γ-point phonons with their ground state (20 atoms, 108 k-points, spin-polarised): 38 min on 16 vCPUs (AMD EPYC).", "Our DFT code, r²SCAN+rVV10 single point with Berry-phase polarisation, 11 runs (20 atoms, 8×8×8 k-mesh, spin-polarised): 3.3 to 13 min each on 16 vCPUs, summing to 1.8 h.", "Our DFT code, HSE06 single point (20 atoms, 49 k-points, spin-polarised): 6.3 min on 16 vCPUs (Intel Xeon).", "Our DFT code, HSE06 DFPT permittivity and Born charges with their ground state (20 atoms, 49 k-points, spin-polarised): 12 min on 32 vCPUs (AMD EPYC).", "Our DFT code, PBEsol+U single point, 4 runs (20 atoms, spin-polarised): from 6 s to 21 s (both of those: 49 k-points) on 4 vCPUs, summing to 55 s.", "Our DFT code, PBEsol+U single point (20 atoms, 242 k-points, spin-polarised): 47 s on 16 vCPUs (Intel Xeon).", "Our DFT code, PBEsol+U search for the lowest filling of the orbitals, 2 runs (20 atoms, 16 k-points, spin-polarised, light settings): 10 to 74 s each on 4 vCPUs (Intel Xeon).", "Our DFT code, PBEsol+U relaxation (20 atoms, 49 k-points, spin-polarised, 4 steps): 25 s on 16 vCPUs (AMD EPYC).", "Our DFT code, PBEsol+U single point with band energies, 2 runs (20 atoms, 242 k-points, spin-polarised): 20 s (bands at 48 k-points) and 21 s (bands at 29 k-points) on 16 vCPUs (Intel Xeon).", "Our DFT code, PBEsol+U DFPT Γ-point phonons, permittivity and Born charges with their ground state (20 atoms, 81 k-points, 200-point k-mesh for the field's response in a reduced basis, spin-polarised): 27 min on 16 vCPUs (AMD EPYC).", "Together these used 54 vCPU-hours."]}}